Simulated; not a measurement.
{"formula": "Ba6PuO8", "space_group": "Fm-3m", "property": "Bader charges", "method": {"name": "r²SCAN+U (U = 1 eV on Pu), with Bader's analysis of the density", "program": "our DFT code", "known_error": "In our tests on over 100 crystals, our DFT code's and VASP's mean charges of an element differed by 0.01 e in the median, and by about 0.3 e at most, in perchlorates, where our DFT code's match a calculation with all the electrons."}, "notes": ["Sites are numbered by element in the order of the structure's list, and are given only where an element's atoms differ by 0.05 e or more.", "A Bader charge is not an oxidation state: in a salt it's usually smaller, and in an alloy it also counts how the atoms share the space.", "Our own script averages the atoms' charges, and gives any maximum of the density on a bond between two like atoms of a non-metal or metalloid to those atoms.", "The values leave out spin–orbit coupling.", "The remaining notes are on the crystal's structure and ground state.", "With spin–orbit coupling a gap in r²SCAN+U is usually too narrow, so it needn't be nearer the real one than the gap without.", "r²SCAN+U can choose the wrong magnetic order, or give one to a crystal that really has none."], "caution": "The crystal's structure or ground state is in some doubt; see the notes after the results.", "values": {"mean_charges_e": {"Ba": 1.51, "Pu": 2.33, "O": -1.42}, "charges_of_unlike_sites_e": {"O1": -1.48, "O2": -1.41}, "mean_basin_volumes_Å3": {"Ba": 25.8, "Pu": 16.4, "O": 17.9}}, "structure": {"cell": {"a": 10.903}, "sites": [["Ba", "24d", 0, 0.25, 0.25], ["Pu", "4a", 0, 0, 0], ["O", "8c", 0.25, 0.25, 0.25], ["O", "24e", 0.2081, 0, 0]], "relaxed_in": "r²SCAN+U (U = 1 eV on Pu)", "starting_structure": "a calculated one from the Alexandria database"}, "ground_state": {"method": "r²SCAN+U", "program": "our DFT code", "energy_above_hull_meV_per_atom": 20, "magnetic_order": "ferromagnetic", "kind_of_order_is_decided_in_this_method": false}, "notes_on_the_results": {"notes": ["The basins leave out 3% of the cell, where the density is under 0.001 electrons per bohr³.", "The remaining notes are on the crystal's structure and ground state.", "The ground state's moments on plutonium are the spins alone, without the orbital moments that spin–orbit coupling brings. The real moments on plutonium, and their order, may be quite different, or they may vanish.", "The magnetic order is undecided, since the lowest states are too close to rank with confidence. The spins lie 7.7 Å or more apart and hardly couple, so they would be paramagnetic at all but the lowest temperatures.", "The gap depends on the order: in r²SCAN+U and on the same k-points, another state, with opposed spins and no net moment, has a gap that is 0.07 eV wider."]}, "run_times": {"this_property": ["Our DFT code, r²SCAN+U single point with Bader charges (15 atoms, 128 k-points, spin-polarised): 38 s on 16 vCPUs (Intel Xeon)."]}}